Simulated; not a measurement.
{"formula": "LaZr2Co2", "space_group": "I4/mmm", "property": "magnetic ground state among collinear orders", "method": {"name": "r²SCAN", "program": "dft", "known_error": "On metals of V to Ni other than oxides and halides in our tests, it told rightly whether a magnet has a net moment or is an antiferromagnet in 82 of 96, made strong magnets' net moments 14% too large on average, and gave moments to 13 of 22 that have no magnetic order. Its competing phases and elements may have used any of our builds. Put on one zero, their energies agreed within 0.13 meV per atom in nine of ten, but about one magnetic run in fifty ended in another state."}, "notes": ["The moments are spins alone, and a site's is that within a sphere whose radius is about 0.4 of its atom's shortest bond.", "r²SCAN puts the magnetic metals Cr, Fe and Co too low in energy beside many of their compounds, so one that has been made can seem unstable, most of all where that element is among its competing phases.", "Plain r²SCAN's moments in the antiferromagnetic metals that we tested were about right where the measured ones are large, but 1 to 2 μB too high where those are about 2 μB or less. Plain r²SCAN also gives moments, small or large, to many metals that have no magnetic order."], "caution": "Some of these results are doubtful; see the notes after them.", "values": {"magnetic_order": "antiferromagnetic", "kind_of_order_is_decided_in_this_method": false, "net_moment_μB_per_formula_unit": 0.0, "site_moments_μB": {"Co": [0.57, -0.57]}, "list_of_orders": [{"order": "the ground state's order (spins opposed in all of the Co–Co pairs at 2.31 Å)", "energy_meV_per_magnetic_atom": -1.8}, {"order": "no moments", "energy_meV_per_magnetic_atom": 0}]}, "structure": {"cell": {"a": 4.474, "c": 10.181}, "sites": [["La", "2a", 0, 0, 0], ["Zr", "4d", 0, 0.5, 0.25], ["Co", "4e", 0, 0, 0.3858]], "relaxed_in": "r²SCAN", "starting_structure": "a calculated one from the Alexandria database"}, "ground_state": {"method": "r²SCAN", "program": "dft", "energy_above_hull_meV_per_atom": 202}, "notes_on_the_results": {"notes": ["By their coarse meshes of k-points, the list's energies can be several meV off.", "The magnetic order is undecided, since the lowest states are too close to rank with confidence. The values are for one of them. Spins are opposed in all of the Co–Co pairs at 2.33 Å. The spins form alternating (001) layers, 2.3 to 2.8 Å apart. DFT often gives a metal weak moments that the real one lacks, so this one's may not be real.", "This is the lowest state found from ten collinear starts. The list's distances and energies, per Co, are from rougher runs with fewer k-points, on the structure relaxed from parallel spins. With the two compared states relaxed and with the full k-points, this state lies 2.3 meV per Co below the state without moments."]}}